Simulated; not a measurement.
{"formula": "Ti5Si4", "space_group": "Pnma", "property": "pair of antisites", "of": {"defect": "Si and Ti on each other's sites", "charge": 0}, "method": {"name": "r²SCAN supercell, relaxed in a fixed cell", "program": "dft", "known_error": "It wasn't checked against measurement; in our tests larger cells changed it by up to 0.52 eV, and may change it by more where the two atoms aren't neighbours or leave their sites."}, "notes": ["Two nearby atoms of unlike elements, from among Si and Ti, were exchanged in a supercell of 72 atoms that repeats every 9.3 Å, and all atoms were relaxed in the fixed cell.", "An element's sites are numbered in the order in which the structure lists them."], "values": {"energy_to_exchange_two_nearby_atoms_eV": 3.77}, "structure": {"cell": {"a": 6.488, "b": 12.638, "c": 6.62}, "sites": [["Ti", "4c", 0.1643, 0.25, 0.0039], ["Ti", "8d", 0.0019, 0.0958, 0.6768], ["Ti", "8d", 0.1594, 0.6261, 0.8271], ["Si", "4c", 0.0397, 0.25, 0.3926], ["Si", "4c", 0.2997, 0.25, 0.6426], ["Si", "8d", 0.1743, 0.0381, 0.0339]], "relaxed_in": "r²SCAN", "starting_structure": "a calculated one from the Materials Cloud three-dimensional crystals database, as copied in the data set Massive Atomic Diversity"}, "ground_state": {"method": "r²SCAN", "program": "dft", "energy_above_hull_meV_per_atom": 0, "magnetic_order": "none"}, "notes_on_the_results": {"notes": ["The cheapest pair is Si3–Ti3 (2.49 Å), whose exchange takes 3.77 eV.", "The mean distance to the atoms that were nearest to each site goes from 2.59 to 2.92 Å with Ti on Si3's site (5 Ti and 2 Si, which end at 2.42 to 3.51 Å) and from 2.54 to 2.74 Å with Si on Ti3's site (5 Si and 1 Ti, which end at 2.24 to 3.55 Å). The distances that shorten by 0.4 Å or more, to under 3.6 Å, are 1 Si–Ti from 3.40 to 2.52 Å, 1 Si–Ti from 3.52 to 2.57 Å, 1 Si–Ti from 3.15 to 2.62 Å, 1 Si–Ti from 3.71 to 2.88 Å, 1 Si–Ti from 3.58 to 2.93 Å, 1 Si–Ti from 4.19 to 3.15 Å and 1 more, which may include new bonds. In all, 1 Si and 1 Ti move by 0.9 to 1.2 Å.", "A learned potential (PET-OMat) gave DFT its first guesses, and found no other low minimum by pushing the atoms around this pair, leaving aside any in which it goes back. Also relaxed: Si1–Ti3 (2.54 Å), 0.32 eV higher; Si3–Ti3 (2.48 Å), 0.54 eV higher; Si2–Ti1 (2.56 Å), 0.67 eV higher; Si3–Ti2 (2.80 Å) from a pushed guess, 0.82 eV higher; Si3–Ti2 (2.80 Å) from its first guess, 0.84 eV higher; Si1–Ti3 (2.50 Å), 0.97 eV higher; Si3–Ti2 (2.64 Å), 0.98 eV higher; Si2–Ti2 (2.64 Å), 1.01 eV higher; Si2–Ti1 (2.55 Å), 1.05 eV higher; Si1–Ti1 (2.53 Å), 1.05 eV higher; Si3–Ti1 (2.69 Å), 1.09 eV higher; Si2–Ti3 (2.62 Å), 1.16 eV higher; and 1 more. Part of that comparison is only on the relaxation's coarser k-points. Further pairs were relaxed only with that potential, which puts Si1–Ti1 (2.70 Å), Si1–Ti2 (2.72 Å), Si2–Ti2 (2.75 Å) and 2 more higher, though it can misrank them."]}, "run_times": {"this_property": ["The learned potential PET-OMat, relaxations of a supercell with an antisite pair, 2 runs (72 atoms): 36 s (2 defect positions) and 50 s (16 defect positions) on 16 vCPUs (AMD EPYC).", "r²SCAN relaxation in a fixed cell, 20 runs (72 atoms, 16 k-points): from 70 s (6 steps) to 4.5 min (7 steps) on 16 vCPUs, summing to 43 min.", "r²SCAN single point, 22 runs: from 34 s (36 atoms, 300 k-points) to 5.5 min (72 atoms, 16 k-points, spin-polarised) on 16 vCPUs, summing to 60 min.", "r²SCAN single point, 2 runs: 48 s (36 atoms, 32 k-points) and 8.7 min (72 atoms, 16 k-points, spin-polarised) on 4 vCPUs (Intel Xeon).", "r²SCAN single point (72 atoms, 150 k-points, spin-polarised): 8.1 min on 32 vCPUs (AMD EPYC).", "Together these used 33 vCPU-hours.", "Its runs, timed or not, include those on the perfect crystal."]}}